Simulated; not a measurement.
{"film": "Ir", "face": "Ir(111)", "precursor": "Ir(acac)(CO)2", "co_reactants": ["(CH3)2NNH2"], "abbreviations": {"Hacac": "acetylacetone (enol), C5H8O2", "acac": "acetylacetonate, C5H7O2"}, "about": "A calculated cycle of thermal atomic layer deposition (ALD), in growth on one face of the film itself, so it says nothing of nucleation on another material. Its values are calculated, and use a measurement only where they say so. The precursor and the process may never have been tried, and volatility wasn't calculated. * marks an adsorbed species, (g) a gas and (s) a solid. Formulas show which atoms are joined, and no multiple bonds.", "caveat": "In rev-vdW-DF2's tests of this slab with Cl, CO and an adatom, a finer k-mesh than the energies' moved an energy of adsorption by up to 0.02 eV (1.0%), a wider cell (where the site was the same) by 0.05 eV (2.3%), and more held layers by 0.06 eV (2.9%), where the percentages are of those energies' mean size.", "series": ["Thermal ALD on Ir(111) with (CH3)2NNH2, in which the metal's precursor changes", "Thermal ALD on Ir(111) from Ir(acac)(CO)2, in which the co-reactant changes", "Thermal ALD from Ir(acac)(CO)2 and (CH3)2NNH2, in which the film or its face changes"], "conditions": "Ir(acac)(CO)2 at 10 Pa for 2 s, then (CH3)2NNH2 at 100 Pa for 10 s, each followed by 5 s in vacuum.", "method": {"slab": "The slab was cut from the crystal at rev-vdW-DF2's lattice (a = 3.859 Å), and is 11.1 Å thick, with its lowest 67% of atoms held.", "dft": "Plane-wave PAW DFT in our DFT code. Each adsorbed fragment and each step was calculated alone on a slab about 11 to 14 Å wide. Learned potentials proposed poses and paths, and rev-vdW-DF2 gave the structures and the adsorbates' harmonic vibrations. r²SCAN+rVV10, optB88-vdW and RPBE are single points on those. optB88-vdW is close kin to rev-vdW-DF2, so their agreement shows little. RPBE has no dispersion, and can leave a molecule unbound on those structures, which acts as a false barrier to its landing, so its kinetics means little for bulky precursors.", "network": "The steps were listed by rule: the loss of each ligand, the scissions of small fragments, chosen transfers of H and of ligands, and the ways to volatile products. A step outside that list may be faster. A metal complex or silane that any of our cycles doses is taken only in the pose in which it lands, even where a step makes it on the face. Some have a form that is lower by 0.2 to about 2 eV, so such a step can be far too slow. A larger ligand breaks down only by the one or two routes that a rough search with the learned potential PET-MAD found easiest, and takes H in one order. That choice matters: for one Ru precursor, adding other cycles' carbon fragments cut the growth 7 to 600 times, and the precursor's own deposition thousands of times.", "rates": "Harmonic transition-state theory, on the adsorbates' own modes less a saddle's lowest, with those under 50 cm⁻¹ raised to that, and ideal gases with their full entropy. There's no tunnelling, and equivalent paths count once. Diffusion and a molecule's landing in its adsorbed state are assumed to have no barrier. An atom joins or leaves a solid, with no barrier, as a bare adatom. On a flat face a lone one usually lies well above the solid, so the last ligand may leave more easily at a real step or island. A metal atom can also do so with one of the face's O, as at a kink, and in a further run with one halogen. Either can give etching, which may or may not be real. Where DFT's layers of a compound film's own elements, or of Al or Zn, gather into islands, atoms also pass straight between those and the solids, which can speed etching as well as growth, though a step's values are a lone adatom's. Other atoms first have to leave theirs.", "simulation": "Our own mean-field rate equations, with 15 sites a nm² and nothing fitted to measurements, ran from the clean face for up to 100 cycles. Residues can go on building up for thousands, so even a growth that isn't marked as still changing may later fall, or stop. By-products never return, one with a metal, Si or B but no C or H leaves no faster than its vapour pressure in that functional allows (where it isn't also a reactant, and the calculated solids and 100 Pa of O2 can make it up; RPBE's is often many powers of ten above the others', and can give false etching), and the face keeps its structure. In a cycle, residues stay on top and block the face, and a solid that their chemical potentials favour is only noted. The precursor was also run by itself, on the steps that all its cycles on this face share, and once more with its metal's carbides, nitrides, oxides and phosphides free to grow and one atomic layer of the film within reach. Any carbon of its own can also become graphite, with no barrier, in a third such run, and in no other. In those three its own O, and its N except on a nitride, are crowded as its other fragments are. No other solid has a surface of its own, so the model can miss the growth of an oxide that ends a real window. The cycles ended sooner only where they repeated exactly, or were very slow to integrate. Any others are marked as still changing if their deposit varied by over 5% plus 0.005 atoms a nm² in the last 30, unless they swing. A swing's mean can depend on the time steps. Bare foreign adatoms that are under 1e-20 a site name no solid, unless the face also holds islands of them, or bare carbon chains.", "crowding": "A fragment's binding weakens as in DFT's layers of it, or of one with the same two or more atoms other than H, and steeply beyond the densest, which a small cell can make too sharp for a large ligand. Any other, and NH3, is raised by the layer's spreading pressure times its van der Waals footprint, and if it's volatile by at most its binding. Any attraction in DFT's layers is left out, unless single atoms gather into islands. A gas with a calculated vapour pressure counts as volatile above 1e-4 Pa, a sharp switch that can itself start or stop the growth. Only this cycle's own layers lend their curves, so another cycle on this face may crowd the same fragment differently. A molecule that may lie on top of the layer takes almost no room, so one that evaporates slowly can pile up past a layer. A metal complex's saddle is raised as its reactants are, and any other by the mean of its two sides. There are no hydrogen bonds between unlike species, so NH3 and H2O are hindered too much. In 5678 of our rev-vdW-DF2 calculations of a fragment or a saddle in a layer of another, made after this rule was chosen, the mean rise was 0.52 eV, and 0.80 eV by this rule, whose mean error was 0.50 eV (77% of the rises' mean size). 40% of those layers were of O, CO, Cl or F, and 75% on pure metals. A full layer can jam, since a step's products need their whole size in it, which can give a false lack of growth. Growth can be very sensitive to those sizes: making one residue 7% smaller cut one cycle's a hundredfold, and giving fragments that differ only in H their own sizes, in place of one, moved some onsets by over 200 K, in several functionals alike. The model also assumes that H crowds only H, that bare metal atoms crowd only each other, that a co-reactant's own O, N, halogen, Si, B, Al or Zn species crowd only each other (but for O beside a halide or oxide precursor), and that all the rest crowd each other. In DFT's layers those groups do crowd each other. The assumption stands in for a real layer's defects and for reactions on top of it, so the groups' amounts can add up to more than a real face holds. One further run has a single group. Where a layer was calculated in two cells, and its lone fragment binds more strongly in the wider one than in the narrower, that gain is left out, as is any smaller repulsion."}, "checks_against_measurements": ["This model missed our pass mark against published processes (70% of each outcome right, and temperatures within 50 K, better than guessing their median and 75% in order). So did an earlier version, whose cases guided its changes. It ran at its own doses, on flat faces, and is fitted to no case, but wasn't built blind to any. Growth counted, self-limited or not, at any temperature that the paper tried, unless one foreign solid stayed favoured. The figures are rev-vdW-DF2's. Its new cases are too few for a pass. Of 6 processes that grew the metal, it grew it in 3, but all of those are just old cases with one more dose. In 6 that grew an oxide or a nitride, it grew no metal, but nothing else either. For 7 precursors, its temperatures of decomposition were a mean 219 K from the published ones (42% of the absolute temperature; +162 K with its sign), or 120 K (23%; +40 K) if their carbon can become graphite, against 85 K for guessing their median. Many of the published ones are only upper bounds, and one is disputed. On the old cases, which are no test of the changes, it grew the metal in 19 of the 24 that did (RPBE in 4, and rev-vdW-DF2 in 2 if every adsorbate crowds every other), and wrongly in 3 of the 11 that didn't. It was off by 78 K (16%; +58 K) in 18 lowest reported temperatures of growth, against 47 K for guessing, and by 267 K (50%; +255 K) in 8 of decomposition, or 126 K (24%; +37 K) with graphite, against 86 K. Temperatures outside 50 to 650 °C count as those ends, and without graphite 9 of the 15 precursors didn't decompose below 650 °C. Most of the processes that grew the metal burn the ligands of Ru, Rh or Ir, and none confirms the model's growth from a chloride, or of a silicide or an aluminide.", "Against the tabulated enthalpies of 26 whole reactions of 12 precursors (halides, carbonyls and RuO₄), for each molecule of precursor, the mean absolute error was 1.57 eV (47% of the mean size) in rev-vdW-DF2, 1.59 (47%) in r²SCAN+rVV10, 1.94 (57%) in optB88-vdW and 1.76 (52%) in RPBE. Every one was too far uphill in every method, so the methods' spread doesn't show this error. VASP repeated three of them in all but RPBE, and was a further 0.05 to 0.36 eV uphill (2% to 13% of the error). In rev-vdW-DF2, 93 differences between them of over 0.3 eV (5.1 on average) were 15% off, and 95% had the right sign. So rev-vdW-DF2 missed our pass mark (0.5 eV and 15%). For 3 that burn two precursors' ligands, the mean absolute error was 5.53 eV (8.9% of the mean size) in rev-vdW-DF2, 4.46 (7.1%) in r²SCAN+rVV10, 5.67 (9.1%) in optB88-vdW and 4.88 (7.8%) in RPBE. So rev-vdW-DF2 missed our pass mark (the same).", "Against 15 barriers of small molecules on Ru, Rh, Ir and NiAl, derived from measurements (three are those of functionals that match molecular beams, one of them RPBE), the mean absolute error was 0.41 eV (46% of the mean size) in rev-vdW-DF2, 0.50 (55%) in r²SCAN+rVV10, 0.35 (39%) in optB88-vdW and 0.16 (18%) in RPBE. On average rev-vdW-DF2 put the 7 from the gas 0.56 eV (77%) too low, the 5 splittings on the surface 0.29 eV (31%) too low and the 3 recombinations 0.28 eV (22%) too high. In rev-vdW-DF2, 29 differences between them of over 0.2 eV (0.87 on average) were 58% off, and 86% had the right sign. So rev-vdW-DF2 missed our pass mark (0.2 eV and 25%, with differences under 50% off and 85% right in sign). RPBE met it. Trends between faces are barely tested. No measured case had a halogen, a precursor or a large ligand, or was on Mo or a silicide.", "Against 9 binding energies of H, O and small molecules on Ru, Rh and Ir, derived from measurements, the mean absolute error was 0.33 eV (29% of the mean size) in rev-vdW-DF2, 0.49 (43%) in r²SCAN+rVV10, 0.33 (29%) in optB88-vdW and 0.29 (25%) in RPBE. In rev-vdW-DF2, all of them were too strong. RPBE's error is mostly that of NH₃ and two alkanes, which it binds too weakly or not at all. In rev-vdW-DF2, 7 differences between them of over 0.2 eV (0.61 on average) were 25% off, and 100% had the right sign. So rev-vdW-DF2 missed our pass mark (0.2 eV and 25%, with differences under 50% off and 85% right in sign). Trends between faces are barely tested. No measured case had a halogen, a precursor or a large ligand, or was on Mo or a compound."], "this_network": {"fragments": 85, "steps": {"with a saddle": 141, "with an estimated top": 2}, "layers": 17}, "how_steps_are_given": "Each functional's list is the reaction energy and the barrier (electronic, in eV), and log10 of the rate constant per second at 200, 300 and 400 °C. All are for the bare face, and count from reactants that lie apart, so crowding changes them. A rate is the constant times each reactant's coverage, and a landing's is for one site at its dose's pressure. The bonds and the prefactor are rev-vdW-DF2's, and the prefactor goes with the electronic barrier at 300 °C. The lists of fastest steps rank only scissions, chosen transfers and desorption, and not additions or most other reverse steps, which may be faster.", "cycle": {"simulation": "rev-vdW-DF2's at 275 °C", "outcome": "self-limited growth, with solid C favoured", "its last cycle's balance for each Ir atom, to two figures, without traces but with side reactions, which an endless supply of gas can make huge": "Ir(acac)(CO)2(g) + 120 (CH3)2NNH2(g) → Ir(s) + 98 CH3NCH2(g) + 0.051 CH2NH(g) + 49 HCN(g) + 4 CO(g) + 140 H2(g) + 22 N2(g) + 50 NH3(g)", "route": "One closed route along that cycle's net flows, for one unit of Ir. Others run beside it, so its net reaction needn't be the balance.", "net": {"reaction": "Ir(acac)(CO)2(g) + 3 (CH3)2NNH2(g) → Ir(s) + 3 CH3NCH2(g) + 3 HCN(g) + 4 CO(g) + 13/2 H2(g)", "electronic energy, and free energy at 200, 300 and 400 °C with each gas at 1 bar, in eV": {"rev-vdW-DF2": [10.05, -0.58, -2.37, -4.17], "r²SCAN+rVV10": [11.25, 0.63, -1.16, -2.97], "optB88-vdW": [9.52, -1.11, -2.9, -4.7], "RPBE": [8.32, -2.3, -4.09, -5.9]}, "agreement": "The functionals agree on the sign at 300 °C, where they differ by up to 2.93 eV, or 111% of its mean size.", "by_other_methods": {"about": "Enthalpy at 298 K, partly from measurement. The gases and the solid's free atoms are in each method, in Gaussians, with rev-vdW-DF2's vibrations. The atoms condense by their elements' measured enthalpies of sublimation (CRC Handbook, 2000), and a compound forms from its elements in rev-vdW-DF2. It has no spin–orbit coupling, whose lowering of a heavy atom would put deposition further downhill. No rate or simulation uses it. Against the tabulated enthalpies of 12 reductions of gaseous halides and oxides by H₂, the mean absolute error was 0.46 eV (20% of the mean size) in ωB97M-V, 0.55 (23%) in ωB97M(2) and 0.35 (15%) in CCSD(T). So ωB97M-V missed our pass mark (0.5 eV and 15%). On the 26 reactions by which the slabs' methods were checked, the mean absolute error was 0.72 eV (21% of the mean size) in ωB97M-V, 0.85 (25%) in ωB97M(2) and 0.32 (9.4%) in CCSD(T). On the 3 that burn ligands, the mean absolute error was 1.68 eV (2.7% of the mean size) in ωB97M-V, 1.68 (2.7%) in ωB97M(2) and 0.32 (2.1%) in CCSD(T) (on the 1 that gave a value). No scored case had Rh or Ir.", "enthalpy_at_25_°C_eV": {"CCSD(T)": 6.39, "ωB97M-V": 6.93, "ωB97M(2)": 7.33}}}, "doses": [{"dose": "Ir(acac)(CO)2", "sum": "Ir(acac)(CO)2(g) → Ir(s) + CH3C(C)O* + 3 CO(g) + 3/2 H2(g) + CH*", "steps": [{"step": "Ir(acac)(CO)2(g) → Ir(acac)(CO)2*", "rev-vdW-DF2": [-2.99, 0.0, 3.6, 3.6, 3.6], "r²SCAN+rVV10": [-3.57, 0.0, 3.6, 3.6, 3.6], "optB88-vdW": [-3.0, 0.0, 3.6, 3.6, 3.6], "RPBE": [-0.96, 0.0, 3.6, 3.6, 3.6]}, {"step": "Ir(acac)(CO)2* → Ir(acac)(CO)* + CO*", "rev-vdW-DF2": [-0.07, 0.42, 7.6, 8.3, 8.8], "r²SCAN+rVV10": [-0.07, 0.35, 8.3, 8.9, 9.4], "optB88-vdW": [-0.08, 0.45, 7.3, 8.1, 8.6], "RPBE": [-0.33, 0.79, 3.7, 5.1, 6.1], "bonds_at_the_saddle": "Ir–C 2.91 Å", "log10_prefactor": 12.0}, {"step": "Ir(acac)(CO)* → Ir(CO)* + acac*", "rev-vdW-DF2": [0.37, 0.75, 4.7, 6.1, 7.0], "r²SCAN+rVV10": [0.31, 0.64, 6.0, 7.1, 7.8], "optB88-vdW": [0.47, 0.78, 4.4, 5.8, 6.8], "RPBE": [0.86, 1.25, -0.5, 1.7, 3.3], "bonds_at_the_saddle": "Ir–O 2.97 Å", "log10_prefactor": 12.7}, {"step": "acac* → CH3C(O)CC(CH3)O* + H*", "rev-vdW-DF2": [-0.39, 0.5, 9.4, 10.2, 10.7], "r²SCAN+rVV10": [-0.48, 0.52, 9.2, 10.0, 10.5], "optB88-vdW": [-0.36, 0.51, 9.2, 10.0, 10.6], "RPBE": [-0.46, 0.32, 11.2, 11.7, 12.0], "bonds_at_the_saddle": "C–H 1.48 Å", "log10_prefactor": 14.5}, {"step": "CH3C(O)CC(CH3)O* → CH3C(C)O* + CH3CO*", "rev-vdW-DF2": [-0.19, 0.73, 5.0, 6.3, 7.1], "r²SCAN+rVV10": [-0.17, 0.74, 4.9, 6.2, 7.1], "optB88-vdW": [-0.17, 0.83, 4.0, 5.4, 6.4], "RPBE": [-0.48, 0.88, 3.5, 5.0, 6.0], "bonds_at_the_saddle": "C–C 1.90 Å", "log10_prefactor": 12.7}, {"step": "CH3CO* → CH2CO* + H*", "rev-vdW-DF2": [0.23, 0.95, 3.2, 4.7, 5.8], "r²SCAN+rVV10": [0.11, 0.88, 3.9, 5.4, 6.4], "optB88-vdW": [0.33, 1.08, 1.8, 3.5, 4.8], "RPBE": [0.49, 1.19, 0.6, 2.6, 4.0], "bonds_at_the_saddle": "C–H 1.48 Å", "log10_prefactor": 13.1}, {"step": "CH2CO* → CHCO* + H*", "rev-vdW-DF2": [-0.23, 0.38, 10.8, 11.3, 11.7], "r²SCAN+rVV10": [-0.17, 0.45, 10.1, 10.7, 11.2], "optB88-vdW": [-0.22, 0.42, 10.3, 10.9, 11.4], "RPBE": [-0.35, 0.26, 12.1, 12.4, 12.6], "bonds_at_the_saddle": "C–H 1.43 Å", "log10_prefactor": 14.7}, {"step": "CHCO* → CO* + CH*", "rev-vdW-DF2": [-1.31, 0.41, 9.4, 10.1, 10.6], "r²SCAN+rVV10": [-1.49, 0.37, 9.9, 10.5, 10.9], "optB88-vdW": [-1.3, 0.44, 9.2, 9.9, 10.4], "RPBE": [-1.37, 0.39, 9.6, 10.3, 10.8], "bonds_at_the_saddle": "C–C 1.66 Å", "log10_prefactor": 13.7}, {"step": "Ir(CO)* → Ir* + CO*", "rev-vdW-DF2": [0.11, 0.48, 7.4, 8.2, 8.8], "r²SCAN+rVV10": [0.08, 0.45, 7.6, 8.4, 9.0], "optB88-vdW": [0.12, 0.52, 6.9, 7.9, 8.5], "RPBE": [0.26, 0.73, 4.7, 6.0, 7.0], "bonds_at_the_saddle": "Ir–C 2.27 Å", "log10_prefactor": 12.4}, {"step": "CO* → CO(g)", "times": "3", "rev-vdW-DF2": [2.18, 2.18, -6.5, -2.7, 0.0], "r²SCAN+rVV10": [2.43, 2.43, -9.2, -4.8, -1.8], "optB88-vdW": [2.13, 2.13, -6.0, -2.3, 0.4], "RPBE": [1.8, 1.8, -2.5, 0.7, 2.9], "log10_prefactor": 16.5}, {"step": "2 H* → H2*", "times": "3/2", "rev-vdW-DF2": [0.96, 1.01, 4.0, 6.0, 7.3], "r²SCAN+rVV10": [1.18, 1.19, 2.2, 4.4, 6.0], "optB88-vdW": [0.88, 0.95, 4.7, 6.5, 7.8], "RPBE": [0.77, 0.93, 4.9, 6.7, 7.9], "bonds_at_the_saddle": "H–H 0.76 Å", "log10_prefactor": 14.9}, {"step": "H2* → H2(g)", "times": "3/2", "rev-vdW-DF2": [0.05, 0.05, 11.1, 11.0, 11.0], "r²SCAN+rVV10": [0.06, 0.06, 11.0, 10.9, 10.9], "optB88-vdW": [0.06, 0.06, 11.0, 10.9, 10.9], "RPBE": [-0.02, 0.0, 11.8, 11.6, 11.5], "log10_prefactor": 11.4}, {"step": "Ir* → Ir(s)", "reaction_energy_eV": {"rev-vdW-DF2": -1.83, "r²SCAN+rVV10": -1.93, "optB88-vdW": -1.73, "RPBE": -1.72}}]}, {"dose": "(CH3)2NNH2", "sum": "3 (CH3)2NNH2(g) + CH3C(C)O* + CH* → 3 CH3NCH2(g) + 3 HCN(g) + CO(g) + 5 H2(g)", "steps": [{"step": "(CH3)2NNH2(g) → (CH3)2NNH2*", "times": "3", "rev-vdW-DF2": [-1.85, 0.0, 5.0, 5.0, 4.9], "r²SCAN+rVV10": [-2.19, 0.0, 5.0, 5.0, 4.9], "optB88-vdW": [-1.83, 0.0, 5.0, 5.0, 4.9], "RPBE": [-0.47, 0.0, 3.8, 3.1, 2.7]}, {"step": "(CH3)2NNH2* → N(CH3)2* + NH2*", "times": "3", "rev-vdW-DF2": [-0.88, 0.2, 11.5, 11.8, 12.0], "r²SCAN+rVV10": [-0.96, 0.29, 10.6, 11.0, 11.3], "optB88-vdW": [-0.86, 0.17, 11.9, 12.1, 12.2], "RPBE": [-0.81, 0.2, 11.5, 11.8, 12.0], "bonds_at_the_saddle": "N–N 1.90 Å", "log10_prefactor": 13.5}, {"step": "CH3C(C)O* → CH3CO* + C*", "rev-vdW-DF2": [-0.16, 0.63, 5.1, 6.3, 7.0], "r²SCAN+rVV10": [-0.36, 0.52, 6.3, 7.2, 7.8], "optB88-vdW": [-0.11, 0.71, 4.3, 5.6, 6.5], "RPBE": [0.12, 0.95, 1.7, 3.4, 4.6], "bonds_at_the_saddle": "C–C 1.96 Å", "log10_prefactor": 11.8}, {"step": "N(CH3)2* → CH3NCH2* + H*", "times": "3", "rev-vdW-DF2": [-0.54, 0.39, 9.7, 10.3, 10.7], "r²SCAN+rVV10": [-0.6, 0.35, 10.1, 10.6, 10.9], "optB88-vdW": [-0.48, 0.48, 8.7, 9.5, 10.0], "RPBE": [-0.46, 0.46, 8.9, 9.6, 10.1], "bonds_at_the_saddle": "C–H 1.40 Å", "log10_prefactor": 13.6}, {"step": "CH3NCH2* → CH3NCH2(g)", "times": "3", "rev-vdW-DF2": [1.98, 1.98, -1.9, 1.6, 4.1], "r²SCAN+rVV10": [2.27, 2.27, -4.9, -0.9, 1.9], "optB88-vdW": [1.9, 1.9, -1.1, 2.3, 4.6], "RPBE": [0.85, 0.85, 10.2, 11.6, 12.6], "log10_prefactor": 19.0}, {"step": "CH3CO* → CH2CO* + H*", "values": "as above"}, {"step": "CH2CO* → CHCO* + H*", "values": "as above"}, {"step": "CHCO* → CO* + CH*", "values": "as above"}, {"step": "CO* → CO(g)", "values": "as above"}, {"step": "NH2* → NH* + H*", "times": "3", "rev-vdW-DF2": [-0.21, 1.04, 3.8, 5.5, 6.6], "r²SCAN+rVV10": [-0.25, 1.05, 3.7, 5.4, 6.6], "optB88-vdW": [-0.19, 1.1, 3.2, 5.0, 6.2], "RPBE": [-0.15, 1.13, 2.9, 4.7, 6.0], "bonds_at_the_saddle": "N–H 1.36 Å", "log10_prefactor": 14.6}, {"step": "NH* → H* + N*", "times": "3", "rev-vdW-DF2": [0.21, 1.19, 2.1, 4.1, 5.5], "r²SCAN+rVV10": [0.14, 1.21, 2.0, 4.0, 5.4], "optB88-vdW": [0.23, 1.24, 1.6, 3.7, 5.1], "RPBE": [0.23, 1.2, 2.1, 4.1, 5.5], "bonds_at_the_saddle": "N–H 1.41 Å", "log10_prefactor": 14.6}, {"step": "C* + H* → CH*", "rev-vdW-DF2": [-0.47, 0.63, 6.5, 7.6, 8.4], "r²SCAN+rVV10": [-0.37, 0.68, 6.0, 7.2, 8.1], "optB88-vdW": [-0.5, 0.66, 6.2, 7.3, 8.2], "RPBE": [-0.54, 0.62, 6.6, 7.7, 8.5], "bonds_at_the_saddle": "C–H 1.53 Å", "log10_prefactor": 13.2}, {"step": "CH* + N* → HCN*", "times": "3", "rev-vdW-DF2": [0.89, 1.75, -5.2, -1.9, 0.4], "r²SCAN+rVV10": [0.99, 1.85, -6.3, -2.8, -0.4], "optB88-vdW": [0.82, 1.75, -5.2, -2.0, 0.3], "RPBE": [0.8, 1.7, -4.7, -1.5, 0.7], "bonds_at_the_saddle": "C–N 1.71 Å", "log10_prefactor": 13.5}, {"step": "HCN* → HCN(g)", "times": "3", "rev-vdW-DF2": [1.42, 1.42, 2.4, 5.0, 6.7], "r²SCAN+rVV10": [1.67, 1.67, -0.2, 2.8, 4.9], "optB88-vdW": [1.27, 1.27, 3.9, 6.2, 7.8], "RPBE": [0.67, 0.67, 10.3, 11.5, 12.3], "log10_prefactor": 17.4}, {"step": "2 H* → H2*", "times": "5", "values": "as above"}, {"step": "H2* → H2(g)", "times": "5", "values": "as above"}]}]}, "competing_reactions": {"fastest_steps_of_each_reactant_and_ligand": {"Ir(acac)(CO)2*": [{"step": "Ir(acac)(CO)2* → Ir(acac)(CO)* + CO*", "values": "as above"}, {"step": "Ir(acac)(CO)2* → Ir(CH3C(O)CC(CH3)O)(CO)2* + H*", "rev-vdW-DF2": [-0.22, 1.02, 3.0, 4.6, 5.7], "r²SCAN+rVV10": [-0.32, 0.99, 3.4, 4.9, 6.0], "optB88-vdW": [-0.03, 1.22, 0.9, 2.8, 4.2], "RPBE": [0.31, 1.53, -2.5, 0.1, 1.9], "bonds_at_the_saddle": "C–H 1.48 Å", "log10_prefactor": 13.6}, {"step": "Ir(acac)(CO)2* → Ir(CO)2* + acac*", "note": "Its top is the highest of several saddles.", "rev-vdW-DF2": [0.35, 1.16, 0.5, 2.6, 4.1], "r²SCAN+rVV10": [0.35, 1.17, 0.5, 2.6, 4.0], "optB88-vdW": [0.43, 1.21, 0.0, 2.2, 3.7], "RPBE": [0.48, 1.47, -2.7, -0.1, 1.8], "bonds_at_the_saddle": "Ir–O 2.51 Å", "log10_prefactor": 12.8}, {"step": "Ir(acac)(CO)2* → Ir(acac)(CO)2(g)", "rev-vdW-DF2": [2.99, 2.99, -12.9, -7.4, -3.6], "r²SCAN+rVV10": [3.57, 3.57, -19.0, -12.5, -7.9], "optB88-vdW": [3.0, 3.0, -13.0, -7.5, -3.7], "RPBE": [0.96, 0.96, 8.7, 10.4, 11.5], "log10_prefactor": 18.9}], "(CH3)2NNH2*": [{"step": "(CH3)2NNH2* → N(CH3)2* + NH2*", "values": "as above"}, {"step": "(CH3)2NNH2* → CH3N(CH2)NH2* + H*", "rev-vdW-DF2": [-0.43, 0.74, 7.0, 8.1, 8.9], "r²SCAN+rVV10": [-0.52, 0.77, 6.7, 7.9, 8.7], "optB88-vdW": [-0.35, 0.8, 6.3, 7.6, 8.4], "RPBE": [-0.29, 0.68, 7.5, 8.6, 9.3], "bonds_at_the_saddle": "C–H 1.52 Å", "log10_prefactor": 14.6}, {"step": "(CH3)2NNH2* → (CH3)2NNH2(g)", "rev-vdW-DF2": [1.85, 1.85, -0.4, 2.8, 5.0], "r²SCAN+rVV10": [2.19, 2.19, -4.1, -0.2, 2.4], "optB88-vdW": [1.83, 1.83, -0.2, 3.0, 5.2], "RPBE": [0.47, 0.47, 13.0, 13.1, 13.1], "log10_prefactor": 19.0}], "acac*": [{"step": "acac* → CH3C(O)CC(CH3)O* + H*", "values": "as above"}, {"step": "acac* → CH3C(CH)O* + CH3CO*", "rev-vdW-DF2": [-0.71, 0.39, 9.1, 9.8, 10.3], "r²SCAN+rVV10": [-0.8, 0.41, 9.0, 9.7, 10.2], "optB88-vdW": [-0.7, 0.37, 9.3, 10.0, 10.4], "RPBE": [-0.94, 0.36, 9.5, 10.1, 10.6], "bonds_at_the_saddle": "C–C 2.10 Å", "log10_prefactor": 13.2}], "CO*": [{"step": "CO* → CO(g)", "values": "as above"}, {"step": "CO* → C* + O*", "rev-vdW-DF2": [1.25, 3.12, -20.5, -14.8, -10.8], "r²SCAN+rVV10": [1.18, 3.24, -21.8, -15.9, -11.8], "optB88-vdW": [1.36, 3.23, -21.7, -15.8, -11.7], "RPBE": [1.66, 3.49, -24.5, -18.1, -13.6], "bonds_at_the_saddle": "C–O 1.82 Å", "log10_prefactor": 12.6}]}, "the_precursor_alone": {"about": "One dose and purge of the precursor on the clean face at 400 °C, in rev-vdW-DF2's simulation.", "gases_given_off_less_taken_up_per_nm2": {"CO(g)": 46, "H2(g)": 26, "C2H2(g)": 14, "Ir(acac)(CO)2(g)": -12, "CH2CO(g)": 0.66}, "left_on_each_nm2": {"C*": 3.1, "CH*": 1.4, "C2*": 0.85, "CHC*": 0.3}, "one_of_its_routes": "Ir(acac)(CO)2(g) → Ir(s) + 3/2 C2H2(g) + 4 CO(g) + 2 H2(g)", "steps": [{"step": "Ir(acac)(CO)2(g) → Ir(acac)(CO)2*", "values": "as above"}, {"step": "Ir(acac)(CO)2* → Ir(acac)(CO)* + CO*", "values": "as above"}, {"step": "Ir(acac)(CO)* → Ir(acac)* + CO*", "rev-vdW-DF2": [-0.04, 0.33, 8.7, 9.2, 9.6], "r²SCAN+rVV10": [-0.18, 0.22, 9.8, 10.1, 10.4], "optB88-vdW": [0.06, 0.34, 8.5, 9.1, 9.5], "RPBE": [0.39, 0.83, 3.3, 4.8, 5.9], "bonds_at_the_saddle": "Ir–C 2.63 Å", "log10_prefactor": 12.1}, {"step": "Ir(acac)* → Ir(CH3C(O)CC(CH3)O)* + H*", "rev-vdW-DF2": [-0.18, 0.9, 5.1, 6.5, 7.6], "r²SCAN+rVV10": [-0.25, 0.91, 4.9, 6.4, 7.5], "optB88-vdW": [-0.1, 0.95, 4.4, 6.0, 7.2], "RPBE": [0.08, 1.09, 3.0, 4.9, 6.1], "bonds_at_the_saddle": "C–H 1.50 Å", "log10_prefactor": 14.4}, {"step": "Ir(CH3C(O)CC(CH3)O)* → Ir* + CH3C(O)CC(CH3)O*", "rev-vdW-DF2": [0.32, 0.93, 3.7, 5.5, 6.7], "r²SCAN+rVV10": [0.33, 0.97, 3.3, 5.1, 6.4], "optB88-vdW": [0.27, 0.83, 4.8, 6.3, 7.4], "RPBE": [0.18, 0.78, 5.3, 6.7, 7.8], "bonds_at_the_saddle": "Ir–O 2.68 Å", "log10_prefactor": 13.6}, {"step": "CH3C(O)CC(CH3)O* → CH3C(C)O* + CH3CO*", "values": "as above"}, {"step": "CH3C(C)O* → CH3CO* + C*", "values": "as above"}, {"step": "CH3CO* → CH2CO* + H*", "times": "2", "values": "as above"}, {"step": "CH2CO* → CHCO* + H*", "times": "2", "values": "as above"}, {"step": "CHCO* → CO* + CH*", "times": "2", "values": "as above"}, {"step": "CO* → CO(g)", "times": "4", "values": "as above"}, {"step": "C* + H* → CH*", "values": "as above"}, {"step": "2 CH* → C2H2*", "times": "3/2", "rev-vdW-DF2": [0.63, 1.26, -0.6, 1.8, 3.5], "r²SCAN+rVV10": [0.71, 1.31, -1.2, 1.3, 3.0], "optB88-vdW": [0.56, 1.23, -0.3, 2.0, 3.6], "RPBE": [0.58, 1.23, -0.3, 2.0, 3.6], "bonds_at_the_saddle": "C–C 2.33 Å", "log10_prefactor": 12.9}, {"step": "C2H2* → C2H2(g)", "times": "3/2", "rev-vdW-DF2": [3.06, 3.06, -14.7, -9.2, -5.3], "r²SCAN+rVV10": [3.38, 3.38, -18.1, -12.0, -7.7], "optB88-vdW": [2.89, 2.89, -13.0, -7.7, -4.0], "RPBE": [2.31, 2.31, -6.8, -2.6, 0.3], "log10_prefactor": 17.7}, {"step": "2 H* → H2*", "times": "2", "values": "as above"}, {"step": "H2* → H2(g)", "times": "2", "values": "as above"}, {"step": "Ir* → Ir(s)", "values": "as above"}]}, "by_thermodynamics": {"about": "Each reactant's most favourable overall reaction by itself or with the film, whatever its rate, among the calculated solids and this network's gases, by rev-vdW-DF2's free energy at 300 °C.", "Ir(acac)(CO)2": {"reaction": "Ir(acac)(CO)2(g) → Ir(s) + 13/4 C(s) + 2 CO2(g) + 7/4 CH4(g)", "electronic energy, and free energy at 200, 300 and 400 °C with each gas at 1 bar, in eV": {"rev-vdW-DF2": [-2.57, -4.21, -4.52, -4.82], "r²SCAN+rVV10": [-2.59, -4.23, -4.54, -4.84], "optB88-vdW": [-2.44, -4.08, -4.39, -4.69], "RPBE": [-2.17, -3.81, -4.12, -4.43]}, "agreement": "The functionals agree on the sign at 300 °C, where they differ by up to 0.42 eV, or 10% of its mean size."}, "(CH3)2NNH2": {"reaction": "(CH3)2NNH2(g) → N2(g) + 2 CH4(g)", "electronic energy, and free energy at 200, 300 and 400 °C with each gas at 1 bar, in eV": {"rev-vdW-DF2": [-1.71, -3.26, -3.54, -3.81], "r²SCAN+rVV10": [-1.76, -3.32, -3.59, -3.87], "optB88-vdW": [-1.83, -3.38, -3.66, -3.94], "RPBE": [-2.3, -3.86, -4.13, -4.41]}, "agreement": "The functionals agree on the sign at 300 °C, where they differ by up to 0.59 eV, or 16% of its mean size."}}, "decomposition_in_the_gas": {"method": "Single points in Gaussian bases in our DFT code, on PBE0-D3(BJ) structures, for the single steps that a search with the learned potential OrbMol-v2 found likeliest. Saddles have transition-state theory's rates, and bonds that break without one a ceiling, from rejoining at every collision. The rates are for 10 Pa of the vapour in 100 Pa of N2, and are forward ones alone, so less is lost where the products rejoin. Surfaces, chains and routes of several steps aren't counted, and can be far faster. Against 5 measured rates of silanes' and aluminium alkyls' eliminations at high pressure, the rates were off by a mean factor of 18.1 in ωB97M-V, 19.8 in PBE0-D3(BJ) and 86.0 in r²SCAN-D4. As free-energy barriers, in ωB97M-V, 8 differences between them of over 0.2 eV (0.68 on average) were 29% off, and 100% had the right sign. So ωB97M-V missed our pass mark (tenfold, with differences under 50% off and 85% right in sign). No transition metal's rate was checked, nor the slowing at low pressure. These rates aren't in the simulation.", "Ir(acac)(CO)2": {"fastest_at_400_°C": "Ir(acac)(CO)2 → Ir(acac)(CO) + CO", "log10 of a ceiling on the calculated channels' forward rate per second at 200, 300 and 400 °C": {"ωB97M-V": [-11.7, -6.4, -2.7], "PBE0-D3(BJ)": [-14.8, -9.0, -5.0], "r²SCAN-D4": [-15.8, -9.8, -5.7], "ωB97M(2)": [-13.8, -8.1, -4.2], "CCSD(T)": [-12.9, -7.4, -3.6]}}, "(CH3)2NNH2": {"fastest_at_400_°C": "(CH3)2NNH2 → N(CH3)2 + NH2", "log10 of a ceiling on the calculated channels' forward rate per second at 200, 300 and 400 °C": {"ωB97M-V": [-9.6, -4.9, -1.7], "PBE0-D3(BJ)": [-8.5, -4.0, -1.1], "r²SCAN-D4": [-6.3, -2.5, 0.1], "ωB97M(2)": [-10.2, -5.3, -2.0], "CCSD(T)": [-9.4, -4.7, -1.6]}}}}, "simulated_growth": {"about": "Simulated every 25 °C. Growth is the metal's atoms a nm² in the last cycle, and counts from 0.15. It's unlimited, as in chemical vapour deposition, if it's over 30 or if a dose of the precursor by itself still deposits over a quarter as much after 200 to 1,900 s of it, on the shared steps, which lack any traps or routes that this cycle's add. That deposit may then still be changing, by tenfold or more. What one reactant deposits otherwise is named at about that share, and etching is a net loss of the metal. Such rates assume an endless supply of gas. Self-limited growth needn't be saturated, since the cycle may clear the residues that stop a reactant by itself. A window is where growth is self-limited, the metal's share of the deposit is within 9 at.% of the film's, the precursor doesn't go on depositing with its residues, and no foreign solid is named. One is named only if it's favoured at the end of every dose (in unlimited growth, of the precursor's), among the elements and the incomplete set of compounds, nearly all binary, that were calculated. The face also has to hold over one atom a nm² of each of its foreign elements, even if only in whole ligands, so a solid may be favoured within a window too. Of several, the one that gains most for each of its atoms is named, though another may be more stable. All four functionals put every checked deposition from a halide, a carbonyl or RuO4 too far uphill, by about half of its enthalpy's mean size, so a lack of growth, or etching, may be false even where they agree.", "doubt": "The precursor's carbon has no sink in the model's main runs, so any that stays shuts the face, and limits the growth by assumption. A lack of deposition by the precursor alone, or a window's upper end, is therefore no sign that it's stable. In the other limit, if its carbon can also become graphite with no barrier, which may be too easy, the precursor alone first goes on depositing at 175 °C in rev-vdW-DF2. Only bare C atoms and chains become graphite, so any other fragments can jam the face, and delay that by over 100 K.", "rev-vdW-DF2": {"outcomes": {"50 to 175 °C": "no growth of Ir, with solid C favoured", "200 to 325 °C": "self-limited growth, with solid C favoured", "350 to 650 °C": "unlimited growth, with solid C favoured"}, "°C": [100, 150, 200, 250, 300, 350, 400], "Ir in a cycle": [0, 0, 0.16, 3.6, 4.3, 5.6, 13], "Ir from the precursor alone, with no sink for its carbon": [0, 0.015, 0, 0.018, 0.36, 2.4, 8.9], "Ir from the precursor alone, if its residues can form solids, and its carbon graphite, with no barrier": [0, 0.11, 1.5, 22, 220, 1600, 8200], "C left in broken ligands by its first dose": [6.7, 5.9, 7.4, 13, 13, 8.8, 6.8], "at_175_°C_where_the_cycles_give_no_growth": {"left_on_each_nm2": {"N*": 7.0, "CNH2*": 4.9, "CNH*": 2.3, "NH*": 0.07}, "most_limiting_step": "CN* + H* → HCN*, in the dose and purge of (CH3)2NNH2. Its barrier on the bare face is 0.95 eV. Made ten times faster both ways, it raises the growth a few cycles later from 7.3e-05 to 0.073, the most of 47 tried that pile up no residue. Over the last 20 of 200 more cycles the mean growth is 0.073 with that haste, and 7.3e-05 without."}}, "r²SCAN+rVV10": {"outcomes": {"50 to 200 °C": "no growth of Ir, with solid C favoured", "225 to 350 °C": "self-limited growth, with solid C favoured", "375 to 650 °C": "unlimited growth, with solid C favoured"}, "°C": [100, 150, 200, 250, 300, 350, 400], "Ir in a cycle": [0, 0, 0.11, 2.0, 4.3, 5.0, 12], "Ir from the precursor alone, with no sink for its carbon": [0, 0.0058, 0, 0, 0.11, 0.95, 7.5], "Ir from the precursor alone, if its residues can form solids, and its carbon graphite, with no barrier": [0, 0.021, 0.37, 4.4, 47, 370, 2200], "C left in broken ligands by its first dose": [7.5, 6.3, 5.0, 8.2, 10, 9.7, 8.7], "at_200_°C_where_the_cycles_give_no_growth": {"left_on_each_nm2": {"N*": 6.8, "CNH2*": 3.8, "CNH*": 2.1, "NH*": 0.3}, "most_limiting_step": "CN* + H* → HCN*, in the dose and purge of (CH3)2NNH2. Its barrier on the bare face is 1.07 eV. Made ten times faster both ways, it raises the growth a few cycles later from 0.11 to 0.39, the most of 39 tried that pile up no residue. Over the last 20 of 200 more cycles the mean growth is 0.39 with that haste, and 0.11 without."}}, "optB88-vdW": {"outcomes": {"50 to 225 °C": "no growth of Ir, with solid C favoured", "250 to 325 °C": "self-limited growth, with solid C favoured", "350 to 650 °C": "unlimited growth, with solid C favoured"}, "°C": [100, 150, 200, 250, 300, 350, 400], "Ir in a cycle": [0, 0, 0, 0.55, 3.0, 4.5, 9.8], "Ir from the precursor alone, with no sink for its carbon": [0, 0.008, 0, 0.0073, 0.21, 1.9, 8.3], "Ir from the precursor alone, if its residues can form solids, and its carbon graphite, with no barrier": [0, 0.12, 2.1, 33, 340, 2400, 12000], "C left in broken ligands by its first dose": [7.3, 6.3, 11, 16, 16, 12, 5.7], "at_225_°C_where_the_cycles_give_no_growth": {"left_on_each_nm2": {"N*": 6.5, "CNH*": 5.9, "CN*": 1.0, "CNH2*": 0.2}, "most_limiting_step": "CN* + H* → HCN*, in the dose and purge of (CH3)2NNH2. Its barrier on the bare face is 1.04 eV. Made ten times faster both ways, it raises the growth a few cycles later from 0.02 to 1, the most of 54 tried that pile up no residue. Over the last 20 of 200 more cycles the mean growth is 1 with that haste, and 0.02 without."}}, "RPBE": {"outcomes": {"50 to 325 °C": "no growth of Ir, with solid C favoured", "350 to 650 °C": "self-limited growth"}, "°C": [100, 150, 200, 250, 300, 350, 400], "Ir in a cycle": [0, 0, 0, 0, 0.028, 0.3, 0.3], "Ir from the precursor alone, with no sink for its carbon": [0, 0, 0, 0, 0, 0, 0], "Ir from the precursor alone, if its residues can form solids, and its carbon graphite, with no barrier": [0, 0.0072, 0.036, 0.32, 0.53, 0.47, 0.38], "C left in broken ligands by its first dose": [0, 0.23, 0.91, 0.76, 0.98, 0.93, 0.73], "at_325_°C_where_the_cycles_give_no_growth": {"left_on_each_nm2": {"N*": 4.7, "CNH*": 0.81, "CN*": 0.57}, "most_limiting_step": "CN* + H* → HCN*, in the dose and purge of (CH3)2NNH2. Its barrier on the bare face is 1.02 eV. Made ten times faster both ways, it raises the growth a few cycles later from 0.06 to 0.41, the most of 44 tried that pile up no residue. Over the last 20 of 200 more cycles the mean growth is 0.41 with that haste, and 0.06 without."}}, "rev-vdW-DF2, if every adsorbate crowds every other": {"50 to 150 °C": "no growth of Ir, with solid C favoured", "175 to 200 °C": "no growth of Ir", "225 to 250 °C": "no growth of Ir, with solid C favoured", "275 to 325 °C": "self-limited growth, with solid C favoured", "350 to 650 °C": "unlimited growth, with solid C favoured"}}, "one_simulated_cycle": {"about": "Cycle 3 of rev-vdW-DF2's simulation at 275 °C, on each nm². Only the largest amounts are given.", "doses": [{"dose": "Ir(acac)(CO)2", "gases_given_off_less_taken_up": {"CO(g)": 14, "H2(g)": 6.5, "Ir(acac)(CO)2(g)": -4.2, "HCN(g)": 4.0, "C2H2(g)": 0.018}, "left_after_its_purge": {"CH*": 4.2, "N*": 3.6, "CH3C(C)O*": 2.7, "CH2C*": 0.13}}, {"dose": "(CH3)2NNH2", "gases_given_off_less_taken_up": {"H2(g)": 600, "(CH3)2NNH2(g)": -510, "CH3NCH2(g)": 410, "NH3(g)": 210, "HCN(g)": 200, "N2(g)": 95, "CO(g)": 2.6}, "left_after_its_purge": {"N*": 6.2, "CN*": 1.2, "CNH*": 0.2}}]}, "simulated_window_up_to_400_°C": {"rev-vdW-DF2": "none", "r²SCAN+rVV10": "none", "optB88-vdW": "none", "RPBE": "350 to 400 °C", "agreement": "The functionals disagree on whether there is one.", "rev-vdW-DF2, if every adsorbate crowds every other": "none", "what the precursor's own deposition leaves of each window if its carbon can also become graphite with no barrier": {"RPBE": "none"}, "self-limited growth, without the window's other conditions": {"rev-vdW-DF2": "200 to 325 °C", "r²SCAN+rVV10": "225 to 350 °C", "optB88-vdW": "250 to 325 °C", "RPBE": "350 to 400 °C"}}}